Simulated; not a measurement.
{"formula": "La5PTe5", "space_group": "C2/m", "property": "optical response and colour of a metal", "method": {"name": "r²SCAN+rVV10", "program": "dft", "known_error": "In our tests on 21 metals, its reflectance near 633 nm missed the measured one by 4 percentage points in the median, but by 19 to 28 in copper, TiN and AuAl₂, and in an earlier test by 38 in VN."}, "notes": ["The spectrum is that of independent particles, without local fields or spin–orbit coupling. The free electrons' damping isn't calculated, but taken as 0.1 eV. The transitions between bands are smeared by 0.1 eV, and their lifetimes, which would smooth peaks and dips, are left out.", "A reflectance is a flat surface's at normal incidence, and the colour is that of its mirror reflection in daylight. They and ε are means over polarisations. The film is free-standing and has that mean ε, and the sunlight is AM1.5G. The sphere is far smaller than the wavelength, and a value for a range is a mean over photon energy.", "r²SCAN+rVV10 misplaces the f levels of La, so the transitions from or to them are unreliable.", "The lowest plasmon is taken as the first energy at which ε₁ rises through zero with an ε₂ under 2, or under 5 if that zero is sharp. The strongest peak of energy loss can lie far higher."], "structure": {"cell": {"a": 14.299, "b": 6.378, "c": 8.958, "beta": 108.67}, "sites": [["La", "2a", 0, 0, 0], ["La", "4i", 0.3437, 0, 0.682], ["La", "4i", 0.3446, 0, 0.1598], ["P", "2b", 0, 0.5, 0], ["Te", "2d", 0, 0.5, 0.5], ["Te", "4i", 0.1638, 0, 0.8253], ["Te", "4i", 0.1714, 0, 0.3356]], "relaxed_in": "r²SCAN+rVV10", "starting_structure": "a calculated one from the Alexandria database"}, "values": {"unscreened_plasma_energy_of_free_electrons_eV": 2.93, "least_unscreened_plasma_energy_over_polarisations_eV": 2.57, "polarisation_of_plasmon_and_onset": "in the direction in which the crystal conducts best", "lowest_plasmon_eV": 1.16, "interband_onset_eV": null, "width_of_clear_window_above_plasmon_eV": 0.67, "reflectance_percent": {"450 nm": 29, "550 nm": 25, "633 nm": 24, "650 nm": 22}, "permittivity_at_633_nm": {"ε1": 7.9, "ε2": 2.0}, "interband_ε2": {"0.5 eV": 2.8, "0.75 eV": 5.7, "1 eV": 4.2, "1.25 eV": 1.7, "1.5 eV": 0.9, "2 eV": 2.3, "3 eV": 5.5, "5 eV": 8.2}, "colour_CIELAB": {"L*": 58, "a*": 0, "b*": -4, "C*": 4}, "sunlight_absorbed_by_an_opaque_piece_percent": 71, "daylight_through_a_10_nm_film_percent": 64, "width_of_hyperbolic_range_eV": 0.0, "absorption_of_a_small_sphere_in_water_um2_per_um3": {"400 to 700 nm": 6.7, "700 to 1350 nm": 11}, "mean_interband_ε2_from_800_to_2500_nm": 3.2}, "ground_state": {"method": "r²SCAN+rVV10", "program": "dft", "energy_above_hull_meV_per_atom": 49, "magnetic_order": "none"}, "notes_on_the_results": {"notes": ["The free electrons' plasma energy is 2.93 eV (3.3 along b, 2.9 at 52° from c and 2.6 at 33° from a). The plasmon is given for light polarised in the direction in which the crystal conducts best. With the transitions between bands, the lowest plasmon lies at 1.16 eV, where that polarisation's ε₁ rises through zero and ε₂, with the free electrons' part, is 1.1.", "Up to 8 eV, the mean ε₂ of the transitions between bands has local peaks of 5.6 at 0.8 eV, 9.0 at 4.0 eV and 8.5 at 6.0 eV. For light polarised in the direction in which the crystal conducts best, the ε₂ of the transitions between bands is already over 1 at 0.3 eV, the lowest energy that is looked at, so no onset is given. But it falls under 1 higher up. Counting only energies below 5 eV, it stays there longest from 0.86 eV, and that stretch ends at 1.83 eV. It stays under 1 from the plasmon up to 1.83 eV, which is a clear window of 0.67 eV.", "Between 0.5 and 5 eV, a small sphere of it in water absorbs with its most prominent peak at 1.00 eV, where its cross-section for each volume is 32 μm² per μm³ and ε is −3.2 + 1.6i for the polarisation that absorbs most. By 5 eV that cross-section has risen further, to 42. The sphere's plasmon needs ε₁ near −3.5 and a small ε₂.", "From 1.10 eV to 1.26 eV, ε₁ is negative for one polarisation and positive for another, and that is the widest of several such stretches. But to count as hyperbolic it has to be larger in size than ε₂ in both, and no such range is 0.05 eV wide. Within that stretch it comes nearest at 1.16 eV, where ε is −1.8 + 4.9i at 36° from a and 0.88 + 2.4i at 54° from c."]}, "run_times": {"this_property": ["r²SCAN+rVV10 single point with independent-particle optics (11 atoms, 200 k-points, 100-point k-mesh for the optics, 235 bands, k·p interpolation between the k-points): 98 s on 16 vCPUs (AMD EPYC)."]}}